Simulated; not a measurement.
{"formula": "Sr2Zn4SnSi3", "space_group": "P-4m2", "property": "optical response and colour of a metal", "method": {"name": "r²SCAN", "program": "dft", "known_error": "In our tests on 21 metals, its reflectance near 633 nm missed the measured one by 4 percentage points in the median, but by 19 to 28 in copper, TiN and AuAl₂, and in an earlier test by 38 in VN."}, "notes": ["The spectrum is that of independent particles, without local fields or spin–orbit coupling. The free electrons' damping isn't calculated, but taken as 0.1 eV. The transitions between bands are smeared by 0.1 eV, and their lifetimes, which would smooth peaks and dips, are left out.", "A reflectance is a flat surface's at normal incidence, and the colour is that of its mirror reflection in daylight. They and ε are means over polarisations. The film is free-standing and has that mean ε, and the sunlight is AM1.5G. The sphere is far smaller than the wavelength, and a value for a range is a mean over photon energy. The dip is the lowest clear local minimum from 390 to 750 nm, and its place is only rough.", "The lowest plasmon is taken as the first energy at which ε₁ rises through zero with an ε₂ under 2, or under 5 if that zero is sharp. The strongest peak of energy loss can lie far higher. Over 8 eV ε₁ often grazes zero, so the plasmon can be many eV wide, and another zero could have counted. Its energy hasn't been tested against measurement."], "values": {"unscreened_plasma_energy_of_free_electrons_eV": 4.42, "least_unscreened_plasma_energy_over_polarisations_eV": 1.21, "polarisation_of_plasmon_and_onset": "across c", "lowest_plasmon_eV": 13.39, "interband_onset_eV": null, "reflectance_percent": {"450 nm": 55, "550 nm": 49, "633 nm": 47, "650 nm": 46}, "permittivity_at_633_nm": {"ε1": 14, "ε2": 18}, "dip_in_reflectance": {"wavelength_nm": 730, "reflectance_percent": 41}, "interband_ε2": {"0.5 eV": 32, "0.75 eV": 29, "1 eV": 14, "1.25 eV": 9.1, "1.5 eV": 8.4, "2 eV": 19, "3 eV": 24, "5 eV": 6.3}, "colour_CIELAB": {"L*": 76, "a*": 0, "b*": -5, "C*": 5}, "sunlight_absorbed_by_an_opaque_piece_percent": 44, "daylight_through_a_10_nm_film_percent": 20, "width_of_hyperbolic_range_eV": 0.65, "absorption_of_a_small_sphere_in_water_um2_per_um3": {"400 to 700 nm": 9.7, "700 to 1350 nm": 7.0}, "mean_interband_ε2_from_800_to_2500_nm": 17}, "structure": {"cell": {"a": 4.371, "c": 10.637}, "sites": [["Sr", "2g", 0, 0.5, 0.238], ["Zn", "1a", 0, 0, 0], ["Zn", "1b", 0.5, 0.5, 0], ["Zn", "2g", 0, 0.5, 0.6456], ["Sn", "1c", 0.5, 0.5, 0.5], ["Si", "1d", 0, 0, 0.5], ["Si", "2g", 0, 0.5, 0.8727]], "relaxed_in": "r²SCAN", "starting_structure": "a calculated one from the Alexandria database"}, "ground_state": {"method": "r²SCAN", "program": "dft", "energy_above_hull_meV_per_atom": 50, "magnetic_order": "none"}, "notes_on_the_results": {"notes": ["The free electrons' plasma energy is 4.42 eV (5.3 across c and 1.2 along c). The plasmon is given for light polarised across c, where the crystal conducts best. That polarisation's ε₁ first rises through zero at 1.60 eV, but with an ε₂ of 9.5 that is too damped to count as a plasmon. The lowest zero that is sharp, or has little loss, is the plasmon at 13.39 eV.", "Up to 8 eV, the mean ε₂ of the transitions between bands has a local peak of 25 at 2.6 eV. For light polarised across c, the ε₂ of the transitions between bands is already over 1 at 0.3 eV, the lowest energy that is looked at, so no onset is given. A clear window, in which it stays under 1 just above the plasmon, is looked for only where the plasmon lies under 5 eV.", "At 633 nm, by axis, ε is 7.7 + 15i across c and 28 + 25i along c. Depending on the polarisation, it reflects 43% across c and 54% along c, a contrast of 11 points.", "Between 0.5 and 5 eV, a small sphere of it in water absorbs with its most prominent peak at 1.52 eV, where its cross-section for each volume is 12 μm² per μm³ and ε is −2.6 + 9.5i for the polarisation that absorbs most. By 5 eV that cross-section has risen further, to 70. The sphere's plasmon needs ε₁ near −3.5 and a small ε₂.", "From 0.3 eV, the lowest energy that is looked at, to 0.95 eV the crystal is hyperbolic: ε₁ is negative for one polarisation and positive for another, and in both larger in size than ε₂. The loss matters least at 0.48 eV, where ε is −138 + 69i across c and 29 + 12i along c. Its upper end is set by the positive ε₁, and just beyond it ε is 16 + 16i along c. The next widest such range is from 1.02 to 1.30 eV."]}, "run_times": {"this_property": ["r²SCAN single point with independent-particle optics (10 atoms, 294 k-points, 147-point k-mesh for the optics, 117 bands, k·p interpolation between the k-points): 84 s on 4 vCPUs (AMD EPYC)."]}}